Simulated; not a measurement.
{"step": "HCN* → CN* + H*", "face": "NiAl(110)", "about": "Part of a network of reactions for the thermal atomic layer deposition of NiAl on itself. The slab was cut from the crystal at rev-vdW-DF2's lattice (a = 2.881 Å), and is 6.2 Å thick, with its lowest 50% of atoms held and Al and Ni outermost. In rev-vdW-DF2 it had the lowest surface energy of 8 endings of 5 low-index faces that aren't polar, each in its smallest cell, at chemical potentials midway between those of the film's equilibria with its two neighbouring solids. In rev-vdW-DF2's tests of this slab with Cl, CO and an adatom, a finer k-mesh than the energies' moved an energy of adsorption by up to 0.02 eV (1.2%), a wider cell (where the site was the same) by 0.01 eV (1.1%), and more held layers by 0.04 eV (2.9%), where the percentages are of those energies' mean size.", "method": "Plane-wave PAW DFT in our DFT code. rev-vdW-DF2 made the structures and vibrations, from starts that learned potentials proposed, and r²SCAN+rVV10, optB88-vdW and RPBE are single points on those structures. optB88-vdW is close kin to rev-vdW-DF2, so their agreement shows little, and RPBE has no dispersion, so it binds large fragments too weakly. A star marks what is adsorbed. Each fragment is alone in its cell on a clean face, where a film that grows is crowded and rough. Energies are electronic, with no zero-point energy unless they say so. The slab is Al32Ni32, with its lowest 32 atoms held, in a cell of 0.94 nm² by 22.5 Å, with a dipole correction. Its k-mesh is 2×2 shifted for structures and 3×3 for energies, which are extrapolated from a Gaussian smearing of 0.2 eV. Each energy had a search for lower electronic states. rev-vdW-DF2's also tested for a magnet, and the other methods have spin only where it found one. Wavenumbers are with the slab held still, so by the reduced mass the stretch of a bond to one of its atoms is too low, by up to about half where that atom is much the lighter. Reactants and products are each at their lowest found, and apart, from runs that aren't among those timed here. Free molecules and solids were relaxed in rev-vdW-DF2 too, in cells and meshes of their own, and each method has one cutoff for them and the slab. Atoms count as bonded within 1.22 times the sum of their covalent radii plus 0.1 Å, and hollows of different stacking aren't told apart.", "search": "The learned potential PET-MAD began 18 scans and 40 guesses with the bonds half made, and refined the lowest, which it also tried at 24 other places. Another learned potential climbed from 32 copies of the lowest tops. DFT tried 4 of the lowest paths, and a lower one may exist. Moves between sites and conformers are taken to be faster than the step. One calculator jumped between all these structures, which is the likely cause of any warning on its trajectory's energy.", "known_errors": ["Against 15 barriers of small molecules on Ru, Rh, Ir and NiAl, derived from measurements (three are those of functionals that match molecular beams, one of them RPBE), the mean absolute error was 0.41 eV (46% of the mean size) in rev-vdW-DF2, 0.50 (55%) in r²SCAN+rVV10, 0.35 (39%) in optB88-vdW and 0.16 (18%) in RPBE. On average rev-vdW-DF2 put the 7 from the gas 0.56 eV (77%) too low, the 5 splittings on the surface 0.29 eV (31%) too low and the 3 recombinations 0.28 eV (22%) too high. In rev-vdW-DF2, 29 differences between them of over 0.2 eV (0.87 on average) were 58% off, and 86% had the right sign. So rev-vdW-DF2 missed our pass mark (0.2 eV and 25%, with differences under 50% off and 85% right in sign). RPBE met it. Trends between faces are barely tested. No measured case had a halogen, a precursor or a large ligand, or was on Mo or a silicide.", "A random 162 steps were searched again on PET-MAD alone, about three times as hard and from another seed. In rev-vdW-DF2 its top was over 0.1 eV lower (about 14% of a typical barrier) in 24, and that much higher in 11. Only 10 of the lower ones were converged saddles that lead to the products, and those were at most 0.5 eV lower.", "As a test of the program alone, VASP made r²SCAN+rVV10 single points on the same structures for 1099 steps of smaller fragments without spin. Its barriers differed from our DFT code's by a mean 0.004 eV (0.6% of their mean size), and by at most 0.03."], "outcome": "The top is a saddle that was converged on DFT's forces, with a negative curvature along its mode. DFT relaxations from its two sides gave the structures before and after it. Those could stop at 0.05 eV/Å, so either may be a shelf and no true minimum.", "top_above_the_reactants_eV": {"rev-vdW-DF2": 1.02, "r²SCAN+rVV10": 1.09, "optB88-vdW": 1.05, "RPBE": 1.08, "range": "0.07 eV, 7% of their mean size (0.07 eV without RPBE)"}, "top_above_the_free_molecule_eV": {"rev-vdW-DF2": -0.2, "r²SCAN+rVV10": -0.43, "optB88-vdW": -0.12, "RPBE": 0.67, "range": "1.10 eV, 310% of their mean size (0.31 eV without RPBE)", "signs": "differ, but only by RPBE's"}, "reaction_energy_eV": {"rev-vdW-DF2": -0.02, "r²SCAN+rVV10": -0.13, "optB88-vdW": 0.0, "RPBE": 0.01, "range": "0.14 eV, of values near zero (0.13 eV without RPBE)", "signs": "too near zero to tell"}, "rates": {"about": "By transition-state theory, at kT/h over the highest in free energy of the top and the two sides, with no tunnelling, diffusion or count of equivalent paths. Where two fragments meet, a constant is per site, and is to be multiplied by both coverages. The adsorbate's atoms vibrate harmonically on a rigid slab, with imaginary modes and those under 50 cm⁻¹ raised to that, which understates the entropy of what is loosely bound.", "°C": [200, 300, 400], "forward": {"rev-vdW-DF2_zero_point_change_to_the_top_eV": -0.14, "rev-vdW-DF2_prefactor_over_the_top_at_300_°C_per_s": "1.1e+13", "log10_rate_constant_per_s": {"rev-vdW-DF2": [3.6, 5.3, 6.5], "r²SCAN+rVV10": [2.9, 4.7, 6.0], "optB88-vdW": [3.4, 5.1, 6.4], "RPBE": [3.0, 4.8, 6.1], "range": [0.7, 0.6, 0.5], "range_without_RPBE": [0.7, 0.6, 0.5]}}, "backward": {"rev-vdW-DF2_zero_point_change_to_the_top_eV": -0.02, "rev-vdW-DF2_prefactor_over_the_top_at_300_°C_per_s": "6.2e+12", "log10_rate_constant_per_s": {"rev-vdW-DF2": [1.9, 3.8, 5.2], "r²SCAN+rVV10": [-0.1, 2.2, 3.8], "optB88-vdW": [1.8, 3.7, 5.1], "RPBE": [1.5, 3.5, 4.9], "range": [2.0, 1.6, 1.4], "range_without_RPBE": [2.0, 1.6, 1.4]}}, "from_the_gas": {"about": "Of an ideal gas that is trapped at every collision, and then either leaves or takes this step, on 15 sites a nm².", "collisions_per_site_and_s_at_10_Pa": [16000.0, 14000.0, 13000.0], "log10_chance_per_collision": {"rev-vdW-DF2": [-0.7, -1.1, -1.4], "r²SCAN+rVV10": [0.0, -0.1, -0.2], "optB88-vdW": [-1.6, -1.9, -2.1], "RPBE": [-9.9, -8.7, -7.9], "range": [9.9, 8.6, 7.7], "range_without_RPBE": [1.6, 1.8, 1.9]}}}, "in_rev-vdW-DF2": {"apart": {"HCN*": "C to 1 Al and 2 Ni; N to 1 Al and 2 Ni", "CN*": "C to 1 Al and 2 Ni; N to 1 Al and 2 Ni", "H*": "H to 1 Al and 2 Ni"}, "along_the_path": {"before": {"eV_against_the_top_on_the_structures_mesh": -1.0, "parting_C1–H2_Å": 1.1, "bonded": "C to 1 Al and 1 Ni; N to 1 Al and 2 Ni"}, "top": {"eV_against_the_top_on_the_structures_mesh": 0.0, "parting_C1–H2_Å": 1.45, "bonded": "C to 1 Al and 2 Ni; H to 1 Ni; N to 1 Al and 1 Ni"}, "after": {"eV_against_the_top_on_the_structures_mesh": -1.0, "parting_C1–H2_Å": 3.02, "bonded": "C to 2 Al and 2 Ni; H to 1 Al and 2 Ni; N to 1 Al and 1 Ni"}}, "at_the_top": {"bonds_to_the_slab_Å": {"C1–Ni(s)": [1.96, 2.22], "C1–Al(s)": [2.08], "H2–Ni(s)": [1.55], "N3–Al(s)": [1.94], "N3–Ni(s)": [1.99]}, "own_bonds_Å": {"C1–N3": 1.28}, "bader_charge_e": -1.49, "bader_charges_e": {"C1": -0.06, "H2": -0.02, "N3": -1.41}, "work_function_eV": {"clean": 4.89, "with_it": 4.9}, "d_band_centre_of_the_bonded_atoms_when_clean_eV": -1.53, "largest_move_of_a_slab_atom_Å": 0.33, "wavenumbers_cm-1": "716i 184 326 336 382 442 695 1378 1680", "structure_Å": "C1 0.00 0.00 1.01; H2 0.93 1.03 1.42; N3 0.40 -1.19 1.31; Al(s) -1.62 0.89 0.07; Ni(s) 1.08 1.18 -0.11; Ni(s) -0.92 -1.69 -0.10; Al(s) 1.86 -1.55 0.09"}}, "notes": ["No barrier was sought between the gas and its adsorbed state."], "run_times": ["a search for a fragment's poses with the learned potential PET-MAD (67 atoms): 108 s on 16 vCPUs (AMD EPYC).", "a search for a step's saddles with the learned potential PET-MAD (67 atoms): 628 s on 16 vCPUs (AMD EPYC).", "rev-vdW-DF2 search for a saddle and its ends in our DFT code, with the learned potential PET-MAD choosing the steps, 2 runs (67 atoms): 294 to 509 s each on 16 vCPUs (AMD EPYC).", "rev-vdW-DF2 relaxation of a slab in our DFT code (64 atoms): 23 s on 16 vCPUs (AMD EPYC).", "rev-vdW-DF2 single point on a slab in our DFT code, with a search for lower electronic states, 3 runs (64 to 67 atoms): 11 to 198 s each on 16 vCPUs (AMD EPYC).", "r²SCAN+rVV10 single point on a slab in our DFT code, with a search for lower electronic states, 2 runs (64 to 67 atoms): 71 to 104 s each on 16 vCPUs (AMD EPYC).", "optB88-vdW single point on a slab in our DFT code, with a search for lower electronic states, 2 runs (64 to 67 atoms): 18 to 39 s each on 16 vCPUs (AMD EPYC).", "RPBE single point on a slab in our DFT code, with a search for lower electronic states, 2 runs (64 to 67 atoms): 17 to 24 s each on 16 vCPUs (AMD EPYC).", "searches for saddles and their ends with a learned potential, and not DFT (67 atoms): 11 s on one shared H100.", "rev-vdW-DF2 force constants of an adsorbate by finite differences in our DFT code (67 atoms): 194 s on 16 vCPUs (AMD EPYC)."]}